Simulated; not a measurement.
{"formula": "Fr2NpI6", "space_group": "Fm-3m", "property": "Mössbauer parameters", "of": {"nucleus": "237Np"}, "method": {"name": "r²SCAN", "program": "dft", "known_error": "In our tests its isomer shifts missed 6 measured ones by 6 mm/s on average, of a range of 92."}, "notes": ["The parameters are for atoms at rest. They are calculated with harder PAW data than usual. Velocities are for the γ ray of 59.54 keV. They are calculated without the U, on the structure and in the magnetic order that r²SCAN+U gave. The coupling is eQVzz, for the ground level's tabulated quadrupole moment Q of +3886 mb (Stone, IAEA, INDC(NDS)-0833, 2021).", "The isomer shift is against NpAl₂, from the density at the nucleus by a straight line that is fitted to the measured shifts of 6 sites. So few sites, of which only one is in a metal, make the known error itself unsure. The one of Np(VI) was missed by 16 mm/s when it was left out of the fit. We haven't compared this nucleus's calculated couplings with measured ones.", "Spin–orbit coupling is left out, which can move the gradients at and beside Np and I. In our tests it moved some heavy elements' by next to nothing, and Bi's in Bi₂Se₃ by over half.", "The gradients are those of the magnetic state, whose order, uneven filling of the orbitals or slight distortion can give a site a gradient or an asymmetry that the structure's symmetry forbids.", "The remaining notes are on the crystal's structure and ground state.", "Nearly all the compounds of Fr from which the hull is built are copies of like elements' compounds, so a missing competing phase is likelier than usual.", "The ground state's moments on neptunium are the spins alone, without the orbital moments that spin–orbit coupling brings. The real moments on neptunium, and their order, may be quite different, or they may vanish.", "With spin–orbit coupling a gap in r²SCAN+U is usually too narrow, so it needn't be nearer the real one than the gap without.", "r²SCAN+U can choose the wrong magnetic order, or give one to a crystal that really has none."], "caution": "The crystal's structure or ground state is in some doubt; see the notes after the results.", "values": {"sites": {"Np": {"isomer_shift_mm_per_s": 2, "quadrupole_coupling_mm_per_s": null}}}, "structure": {"cell": {"a": 12.104}, "sites": [["Fr", "8c", 0.25, 0.25, 0.25], ["Np", "4a", 0, 0, 0], ["I", "24e", 0.2482, 0, 0]], "relaxed_in": "r²SCAN+U (U = 1 eV on Np)", "starting_structure": "a guess, made by putting other elements into another crystal's structure, with its cell estimated from like compounds, by learned potentials and a fit to DFT's volumes"}, "ground_state": {"method": "r²SCAN+U", "program": "dft", "energy_above_hull_meV_per_atom": 0, "magnetic_order": "antiferromagnetic"}, "notes_on_the_results": {"notes": ["At Np the calculation gives a quadrupole coupling eQVzz of +0.15 mm/s, from Vzz = +0.075 along ⟨100⟩ (towards a neighbouring I) and η = 0, with Vzz in 10²¹ V/m².", "No quadrupole coupling is given as a value, since the f shell may be partly filled, and this calculation can't be relied on for which of its orbitals are filled.", "No hyperfine field is given, since at Np it usually comes mostly from the 5f electrons' orbital moment, which needs spin–orbit coupling.", "The structure's symmetry would allow no gradient at Np, but the magnetic order, or a distortion too slight to be shown, breaks that symmetry.", "The remaining notes are on the crystal's structure and ground state.", "The electrons with a U may settle in several states, and this is the lowest that a search found in this cell.", "The ground state's band edges weren't searched for again with spin–orbit coupling, so its gap with that may be too wide."]}, "run_times": {"this_property": ["r²SCAN single point (18 atoms, 18 k-points, spin-polarised): 4.0 min on 4 vCPUs (Intel Xeon).", "r²SCAN single point (18 atoms, 75 k-points, spin-polarised): 2.2 min on 16 vCPUs (Intel Xeon).", "r²SCAN single point with electric field gradients (18 atoms, 75 k-points, spin-polarised, 800 eV cutoff): 9.2 min on 16 vCPUs (Intel Xeon).", "Together these used 3.3 vCPU-hours."]}}